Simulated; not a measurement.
{"formula": "Na9Co2O7", "space_group": "Pca2_1", "property": "effective masses", "method": {"name": "r²SCAN+U without spin–orbit coupling or phonons, as the bare bands' conductivity masses, averaged over each edge's carriers at 300 K", "program": "The DFT code and BoltzTraP2 26.3.1"}, "notes": ["A carrier's mass is the harmonic mean over directions.", "The distance to the next band is the least at one k-point, among the states within 0.1 eV of the edge.", "The moments are held in their order, which a real crystal may have lost at 300 K. Another order, even of nearly the same energy, can halve or double a heavy mass.", "Values are capped at 50 mₑ. A heavier mass is only rough, and the interpolation's noise can make it far too light.", "These masses can depend strongly on the U, and with the same U two codes differed by a quarter in one of our tests. Real carriers in such a crystal may hop as small polarons, which are left out.", "Coordinates of k are in the reciprocal axes of the conventional cell.", "The remaining notes are on the crystal's structure and ground state.", "In our tests on oxides, the gap in r²SCAN with a U missed measured ones by 0.5 eV on average, and was about as often too wide as too narrow.", "r²SCAN+U can choose the wrong magnetic order, or give one to a crystal that really has none."], "caution": "Some of these results are doubtful; see the notes after them.", "values": {"electron_mass_mₑ": 39, "electron_masses_by_direction_mₑ": {"along c": 13, "along a": "over 50", "along b": "over 50"}, "electron_density_of_states_mass_mₑ": 15, "effective_density_of_conduction_states_at_300_K_per_cm3": 1.4e+21, "conduction_bottom_at": "zone-boundary point k = (0.5, 0, 0)", "distance_to_the_next_conduction_band_of_its_spin_eV": 0.0, "hole_mass_mₑ": 49, "hole_masses_by_direction_mₑ": {"along a": 19, "along c": "over 50", "along b": "over 50"}, "hole_density_of_states_mass_mₑ": 17, "effective_density_of_valence_states_at_300_K_per_cm3": 1.7e+21, "valence_top_at": "zone-boundary point k = (0.5, 0.5, 0)", "distance_to_the_next_valence_band_of_its_spin_eV": 0.0}, "structure": {"cell": {"a": 9.389, "b": 9.787, "c": 10.255}, "sites": [["Na", "4a", 0.0131, 0.2416, 0], ["Na", "4a", 0.0158, 0.6626, 0.252], ["Na", "4a", 0.0746, 0.1685, 0.2633], ["Na", "4a", 0.0749, 0.5467, 0.9851], ["Na", "4a", 0.0904, 0.0146, 0.5363], ["Na", "4a", 0.151, 0.0554, 0.837], ["Na", "4a", 0.1575, 0.6071, 0.6483], ["Na", "4a", 0.2149, 0.274, 0.5704], ["Na", "4a", 0.2205, 0.786, 0.9031], ["Co", "4a", 0.1586, 0.8973, 0.1596], ["Co", "4a", 0.189, 0.4355, 0.3239], ["O", "4a", 0.0401, 0.7779, 0.0585], ["O", "4a", 0.0898, 0.4178, 0.1635], ["O", "4a", 0.0956, 0.9224, 0.3321], ["O", "4a", 0.1546, 0.8362, 0.6855], ["O", "4a", 0.1571, 0.5836, 0.4263], ["O", "4a", 0.1632, 0.0629, 0.0692], ["O", "4a", 0.1996, 0.2831, 0.841]], "relaxed_in": "r²SCAN+U (U = 2.3 eV on Co)", "starting_structure": "a measured one from the Crystallography Open Database"}, "ground_state": {"method": "r²SCAN+U", "program": "dft", "energy_above_hull_meV_per_atom": 9, "magnetic_order": "antiferromagnetic"}, "notes_on_the_results": {"notes": ["Electrons, whose edge lies at the zone-boundary point k = (0.5, 0, 0): 13.3 mₑ along c, 1000 along a and over 1600 along b, with a harmonic mean of 39.0. Their density-of-states mass, with all bands and valleys, is 14.7 mₑ. At the edge's own wavevector, the next band of its spin lies 0.07 eV higher. Among the states within 0.1 eV of the edge, that vertical distance falls to zero.", "The valence band comes within 0.02 eV of its top at the zone-boundary point k = (0.5, 0, 0) too.", "Holes, whose edge lies at the zone-boundary point k = (0.5, 0.5, 0): 18.8 mₑ along a, 150 along c and 1500 along b, with a harmonic mean of 49.5. Their band comes within 0.02 eV of that edge at the zone-boundary point k = (0.5, 0, 0), where the gap counts as direct. Their density-of-states mass, with all bands and valleys, is 16.7 mₑ. At the edge's own wavevector, the next band of its spin lies 0.02 eV lower. Among the states within 0.1 eV of the edge, that vertical distance falls to zero.", "The gap of these bands, 1.73 eV, is well under HSE06's, 2.92, but HSE06 can overstate the gaps of such compounds, so either may be the nearer."], "on_the_method": {"known_error": "We have no test on magnets or on bands as narrow as its electrons' and holes', whose masses depend strongly on the functional and the U, and whose real carriers often hop as small polarons."}}, "run_times": {"this_property": ["r²SCAN+U single point with band energies, 7 runs (72 atoms, 54 k-points, spin-polarised): from 80 s (bands at 1 k-point) to 22 min (bands at 160 k-points) on 16 vCPUs, summing to 81 min.", "BoltzTraP2, band interpolation and Boltzmann transport (72 atoms, 18 bands, 100 irreducible k-points): 4 s on 4 vCPUs (AMD EPYC).", "Together these used 22 vCPU-hours."]}}